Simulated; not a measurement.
{"formula": "Rb2PdSe2", "space_group": "Immm", "property": "dielectric response", "method": {"name": "r²SCAN perturbation theory for the field, and r²SCAN+rVV10 finite displacements for the vibrations, at 0 K", "program": "dft", "known_error": "In our tests against measurements, in r²SCAN, electronic permittivities over 5, in transition metals' compounds, were typically 16% too high (12 crystals), and static ones under 20 in those compounds were 13% off (10, mostly measured at room temperature)."}, "notes": ["In our tests on crystals that have gaps under 1.5 eV and no Pb or Bi, the electronic permittivity was up to 40% off.", "The indices and the reflectance, at normal incidence, hold well below the gap and above the vibrations, and the polarisability is by Clausius and Mossotti's relation. A single permittivity is a mean over directions, and the single index and the reflectance follow from the mean electronic permittivity. The principal indices are listed lowest first, and the birefringence is their spread.", "Tensors have x along a and y in the plane of a and b, and a Born tensor is that of the atom at its site's listed position, with a row for each direction of the field.", "The listed frequencies are harmonic, at Γ and transverse, with each degenerate set given once. Stability away from Γ wasn't calculated.", "The remaining notes are on the crystal's structure and ground state.", "The gap in r²SCAN+rVV10 is typically 20 to 30% too narrow, by our tests."], "caution": "The crystal's structure or ground state is in some doubt; see the notes after the results.", "structure": {"cell": {"a": 3.786, "b": 7.589, "c": 10.032}, "sites": [["Rb", "4i", 0, 0, 0.3054], ["Pd", "2b", 0, 0.5, 0.5], ["Se", "4g", 0, 0.2147, 0]], "relaxed_in": "r²SCAN+rVV10", "starting_structure": "a calculated one from the Materials Project"}, "values": {"static_permittivity": 8.55, "electronic_permittivity": 5.71, "ionic_permittivity": 2.84, "refractive_index": 2.39, "principal_refractive_indices": [1.908, 2.241, 2.911], "birefringence": 1.003, "reflectance_below_the_gap": 0.168, "electronic_polarisability_Å3_per_formula_unit": 21.0, "static_permittivity_tensor": [[11.9, 0, 0], [0, 8.02, 0], [0, 0, 5.73]], "electronic_permittivity_tensor": [[8.47, 0, 0], [0, 5.02, 0], [0, 0, 3.64]], "born_charges_e": [{"site": "Rb", "mean": 1.2, "tensor": [[1.0, 0, 0], [0, 1.24, 0], [0, 0, 1.37]]}, {"site": "Pd", "mean": 0.67, "tensor": [[2.7, 0, 0], [0, 0.1, 0], [0, 0, -0.79]]}, {"site": "Se", "mean": -1.54, "tensor": [[-2.35, 0, 0], [0, -1.3, 0], [0, 0, -0.97]]}], "infrared_active_frequencies_cm-1": [72, 80, 102, 132, 227, 233], "permittivity_that_each_adds": [0.7, 0.95, 0.54, 0.15, 0.44, 0.05], "other_optical_frequencies_cm-1": [55, 58, 93, 106, 165, 196], "highest_polar_longitudinal_frequency_cm-1": 244}, "ground_state": {"method": "r²SCAN+rVV10", "program": "dft", "energy_above_hull_meV_per_atom": 0, "magnetic_order": "none"}, "notes_on_the_results": {"notes": ["Of the 2.84 that the ions add to the mean permittivity, 0.95 comes from the vibration at 80 cm⁻¹ (kinetic energy 60% Rb, 21% Pd and 19% Se), 0.70 from that at 72 cm⁻¹ (61% Rb, 21% Se and 18% Pd) and 0.54 from that at 102 cm⁻¹ (49% Pd and 49% Rb). The polar vibrations' mean frequency, weighted by what each adds and taken over inverse squares, is 90 cm⁻¹.", "The lowest optical vibration's kinetic energy is 51% Se and 49% Rb, and the highest one's 54% Pd and 45% Se.", "The structure's symmetry forbids piezoelectricity.", "The remaining notes are on the crystal's structure and ground state.", "Learned potentials relaxed some other structures of this formula and put them higher, and DFT didn't calculate them, so one may still be lower."]}, "run_times": {"this_property": ["r²SCAN+rVV10 finite-difference Γ-point phonons with their ground state (5 atoms, 135 k-points): 22 s on 16 vCPUs (AMD EPYC).", "r²SCAN DFPT permittivity and Born charges with their ground state (5 atoms, 135 k-points, further k-points of its own for the field's response): 20 s on 16 vCPUs (AMD EPYC).", "Together these used 11 vCPU-minutes."]}}